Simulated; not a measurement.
{"formula": "Hg3BeSe4", "space_group": "I-42m", "property": "second-order optical susceptibility", "method": {"name": "r²SCAN perturbation theory to third order, for the electrons at low frequency with the ions held, on the structure from r²SCAN+rVV10", "program": "The DFT code, with our own scripts for the figures over directions", "known_error": "The error of these figures isn't known, since our tests against measurement counted no such run."}, "notes": ["The response has local fields but no excitons, and keeps r²SCAN's own gap, which is about 0.3 eV on its k-mesh, though a mesh can miss the band edges.", "A direction in square brackets is a lattice vector's.", "The values leave out spin–orbit coupling."], "caution": "The crystal's structure or ground state is in some doubt; see the notes after the results.", "values": {"powder_d_pm_per_V": null, "largest_d_with_pump_and_harmonic_polarised_alike_pm_per_V": null}, "structure": {"cell": {"a": 5.894, "c": 11.666}, "sites": [["Hg", "2a", 0, 0, 0], ["Hg", "4d", 0, 0.5, 0.25], ["Be", "2b", 0, 0, 0.5], ["Se", "8i", 0.2191, 0.2191, 0.3886]], "relaxed_in": "r²SCAN+rVV10", "starting_structure": "a calculated one from the Alexandria database"}, "ground_state": {"method": "r²SCAN+rVV10", "program": "dft", "energy_above_hull_meV_per_atom": 38, "magnetic_order": "none"}, "notes_on_the_results": {"notes": ["This run failed a check, so its figures are only in these notes, as calculated, and aren't given as values. In r²SCAN+rVV10 the gap is only 0.30 eV, just under our limit of 0.3 eV, below which a response of third order may be far off. In r²SCAN+rVV10 the least direct gap is only 0.30 eV, under our limit of 0.7 eV, below which a response of third order depends strongly on the gap, and may not be converged.", "d = χ⁽²⁾/2 in pm/V, with x, y and z along a, b and c: d₁₄ = −128, and symmetry gives the rest.", "Kurtz and Perry's root mean square over orientations, as for a powder, is 108 pm/V. With the pump and its harmonic polarised alike, d reaches 148 pm/V, along [221].", "The electrons' refractive index at low frequency is 3.256 for light polarised across c and 3.130 along it. Miller's ratio, the powder's d over the cube of the mean susceptibility of 9.33, is 0.133 pm/V. The run bounds its own numerical error at 0.01 pm/V in an entry of d.", "The remaining notes are on the crystal's structure and ground state.", "In r²SCAN+rVV10, a gap as narrow as this crystal's is often half the real one, or less."]}, "run_times": {"this_property": ["r²SCAN DFPT Raman tensors and χ⁽²⁾ with their ground state (8 atoms, 4×4×4 k-mesh, 9×9×9 k-mesh for the density and further k-points of its own for the field's response): 12 min on 16 vCPUs (AMD EPYC)."]}}